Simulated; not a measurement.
{"film": "amorphous Ge₂As₃Se₅", "guest": "Ta", "charge": "+1", "method": "Plane-wave PAW DFT in our DFT code, at Γ, in fixed periodic cells with one added atom of the guest. Many starts were proposed by a learned potential, and r²SCAN found every structure here, with a cutoff of 330 eV, coarse grids and a held total spin. Energies are single points at those structures, with a free spin and the program's search for lower electronic states, in r²SCAN, r²SCAN+rVV10 and PBEsol at 570 eV, and in HSE06 and DD-PBE0 at 510 eV. (The cutoffs are smooth, and the program's warnings quote their upper ends, 10% higher.) Another method may prefer another site, spin or path than r²SCAN's. DD-PBE0 is PBE0 with 1/ε∞ of exact exchange, here 0.14. A full shell with a wide gap was tested for a magnetic state only in r²SCAN. There is no spin–orbit coupling, and no thermal or zero-point term. A cell's highest filled and lowest empty Kohn–Sham levels are given where they lie at the guest, shifted for its images, which can put them outside the gap.", "cells": "The film is modelled by 6 periodic cells, with no surface, which were chosen from 10 for a low energy and a wide gap. First a learned NEP potential quenched them from the melt at a median rate of about 0.5 K/ps under 0.3 GPa, and the learned PET-MAD-S 1.6 annealed those. r²SCAN, in an earlier build of our DFT code, then aged each by keeping whichever of over 100 local disturbances lowered it, and r²SCAN+rVV10 relaxed it to zero stress. This record uses 2 of them.", "check_against_measurements": "This film and charge haven't been checked. In the method's main check, which it missed, singly charged ions' barriers in SiO₂ and As₂Se₃ were about a quarter too low. Six looser comparisons were from 56% too low to 31% too high, and four disputed or doubtful measurements were missed by factors of 2 to 9.", "known_errors": "Cells' barriers scatter by a median 21% of their mean. A missed chain leaves a barrier too high, and a missed site too low. Searched twice as hard from another seed, 11 barriers under 2.8 eV moved by a mean of 7% (37% at worst). Higher ones are usually too high: 11 moved by a mean of 12% (39% at worst), mostly downwards. The RPA, at r²SCAN's structures, differed from 113 full shells' barriers by a mean of 4%, and VASP's r²SCAN from 14 barriers by 1%. In cells four times as large, 9 barriers at charge +1 moved by a mean of 1.4%, and 3 other saddles weren't found again. Real films have rarer and deeper traps, and other defects, than a few small cells do.", "film_alone": {"atoms_in_a_cell": {"As": 30, "Ge": 20, "Se": 50}, "density_g_per_cm3": 4.48, "r²SCAN_permittivity_at_Γ_as_a_median_of_three_cells": {"static": 9.21, "optical": 6.99}, "gap_at_Γ_eV": {"r²SCAN": 1.32, "r²SCAN+rVV10": 1.31, "PBEsol": 1.06, "HSE06": 1.78, "DD-PBE0": 1.85}, "flaws_summed_over_these_cells": {"As with 4 bonds": 1, "Ge with 3 bonds": 2, "Ge with 2 bonds": 2, "Se with 3 bonds": 3, "Se with 1 bonds": 2}}, "definitions": "A cell's barrier is the highest top on the lowest chain of hops found that takes the guest from its lowest site to a site at least 10 Å away, and counts from the lowest site. The search, in r²SCAN, pulled the guest from the low sites in many directions, ran elastic bands between some of them, converged the saddles that mattered, and relaxed to both sides of each. The other methods were run only at the first site and r²SCAN's one or two highest tops, so they can miss their own highest. It's that atom's own barrier, with no field and no other defect. The charge is the whole cell's, and the barrier has no correction for its images. The film's strain energy is that of its atoms as they stand, with the guest taken away, over the untouched film. Its lasting change compares the last site with the first, each emptied and relaxed. Two of the film's atoms count as bonded up to 0.33 Å over their covalent radii's sum, unless both are Si, Ge, B or P and they share two or more N, O or C neighbours. A bond is listed as broken or made only if their distance also changes by over 0.5 Å, and a metal's contacts with metals, Si or Ge aren't listed.", "this_charge's_mean_energy_over_the_stablest_at_mid-gap_eV": {"r²SCAN": 0.0, "HSE06": 0.0}, "mean_barrier_eV": {"r²SCAN+rVV10": 4.3, "PBEsol": 3.73, "HSE06": 4.6, "DD-PBE0": 4.23}, "methods_spread_percent_of_r²SCAN's": 20, "methods_agree_on_the_cells'_order": true, "rates": {"about": "log₁₀ of the rate a second of such a move, from each method's mean barrier, with an assumed prefactor of 10¹³ a second, no field, and the film and the charge unchanged. An error of 0.2 eV is 1.5 powers of ten at 400 °C.", "100 °C": {"r²SCAN": -45.5, "r²SCAN+rVV10": -45.1, "PBEsol": -37.4, "HSE06": -49.1, "DD-PBE0": -44.1, "r²SCAN's_slowest_and_fastest_cells": [-54.9, -36.0]}, "400 °C": {"r²SCAN": -19.4, "r²SCAN+rVV10": -19.2, "PBEsol": -14.9, "HSE06": -21.4, "DD-PBE0": -18.7, "r²SCAN's_slowest_and_fastest_cells": [-24.6, -14.2]}}, "by_cell": {"cell 1": {"search": "249 pulls (90 of them drawing together atoms of the film that had lost a bond) and 12 bands met 262 sites and 6 converged saddles, in 23,709 force calls, of which the last 8,533 gained little or nothing.", "barrier_eV": {"r²SCAN": 3.63, "r²SCAN+rVV10": 3.59, "PBEsol": 3.26, "HSE06": 3.92, "DD-PBE0": 3.58}, "r²SCAN": {"lowest_site": {"film's_bonds_changed": {"broken": {"As–Se": 5, "Ge–Se": 6}, "made": {"As–As": 1, "As–Se": 3, "Ge–Se": 6}}, "neighbours_Å": "Se 2.41, Se 2.50, Se 2.52, Se 2.56, Se 2.57, As 3.09", "guest's_Bader_charge_e": 1.85, "cell's_moment_μB": 0, "film's_strain_energy_eV": 5.19, "atoms_within_3.6_Å_of_the_guest_xyz": "Se -0.69 -1.06 2.05; Se -0.95 -1.25 -1.94; Se 1.57 1.92 -0.47; Se -1.99 1.61 -0.11; Se 2.12 -1.41 -0.36; As 1.62 1.77 1.94; Ge -2.83 0.29 1.89"}, "highest_top": {"distance_from_the_lowest_site_Å": 9.6, "film's_bonds_changed_since_then": {"broken": {"As–Se": 1, "Ge–Se": 9}, "made": {"As–Se": 1, "Ge–Se": 7, "Se–Se": 1}}, "neighbours_Å": "Se 2.27, Se 2.39, Se 2.52, Se 2.60, Ge 3.08, Se 3.49", "guest's_Bader_charge_e": 1.75, "cell's_moment_μB": 0, "lowest_empty_level": {"over_the_film's_valence_edge_eV": 0.4, "share_on_the_guest": 0.41}, "film's_strain_energy_eV": 6.69, "atoms_within_3.6_Å_of_the_guest_xyz": "Se -0.64 1.99 0.89; Se 2.09 -0.68 0.95; Se 0.43 0.46 -2.44; Se -2.19 -1.31 -0.51; Ge -0.72 -1.81 -2.39; Se 0.97 -3.05 -1.40"}, "hops": [{"top_eV": 1.22, "neighbours_at_the_top_Å": "Se 2.33, Se 2.50, Se 2.53, Se 2.57, As 2.65, Se 3.11, Ge 3.35", "next_site_eV": 0.24, "neighbours_there_Å": "Se 2.31, Se 2.56, Se 2.64, As 2.67, Se 2.68, Se 2.70, Ge 3.19", "guest_moves_Å": 0.5, "film's_largest_move_Å": 3.6, "lesser_sites_passed": 3}, {"top_eV": 2.56, "top_is": "the highest point of a pull or a band, as no saddle converged", "neighbours_at_the_top_Å": "Se 2.35, Se 2.46, Se 2.49, Se 2.66, Se 2.68, Ge 3.09, Ge 3.22", "next_site_eV": 0.85, "neighbours_there_Å": "Se 2.31, Se 2.37, Se 2.57, Se 2.66, Se 2.79, Ge 3.23", "guest_moves_Å": 1.8, "film's_largest_move_Å": 3.3, "lesser_sites_passed": 1}, {"top_eV": 2.86, "top_is": "the highest point of a pull or a band, as no saddle converged", "neighbours_at_the_top_Å": "Se 2.32, Se 2.56, Se 2.57, Se 2.59, Se 2.66, As 2.72, Se 3.47", "next_site_eV": 2.15, "neighbours_there_Å": "Se 2.37, Se 2.37, Se 2.53, Se 2.67, Se 2.71, As 2.92", "guest_moves_Å": 4.1, "film's_largest_move_Å": 1.7, "lesser_sites_passed": 6}, {"top_eV": 3.03, "top_is": "the highest point of a pull or a band, as no saddle converged", "neighbours_at_the_top_Å": "Se 2.34, Se 2.36, Se 2.46, Se 2.47, Ge 3.07", "next_site_eV": 1.76, "neighbours_there_Å": "Se 2.31, Se 2.41, Se 2.41, Se 2.47", "guest_moves_Å": 1.3, "film's_largest_move_Å": 1.5}, {"top_eV": 2.84, "top_is": "the highest point of a pull or a band, as no saddle converged", "neighbours_at_the_top_Å": "Se 2.37, Se 2.52, Se 2.63, Ge 2.65, Se 2.78, Se 2.85", "next_site_eV": 1.92, "neighbours_there_Å": "Se 2.27, Se 2.50, Se 2.59, Se 2.60, Ge 2.62", "guest_moves_Å": 2.6, "film's_largest_move_Å": 2.2, "lesser_sites_passed": 3}, {"top_eV": 3.63, "top_is": "the highest point of a pull or a band, as no saddle converged", "neighbours_at_the_top_Å": "Se 2.27, Se 2.39, Se 2.52, Se 2.60, Ge 3.08, Se 3.49", "next_site_eV": 2.98, "neighbours_there_Å": "Se 2.28, Se 2.42, Se 2.69, As 2.73, Se 2.73, Se 3.08, Ge 3.21", "guest_moves_Å": 3.0, "film's_largest_move_Å": 1.7, "lesser_sites_passed": 1}], "film's_bonds_changed_at_the_end": {"broken": {"As–Se": 1, "Ge–Se": 9}, "made": {"As–Se": 1, "Ge–Se": 7, "Se–Se": 1}}, "lasting_change_in_the_film_eV": -0.07}}, "cell 2": {"search": "6 paths that a learned potential proposed, 153 pulls (50 of them drawing together atoms of the film that had lost a bond) and 6 bands met 204 sites and 23 converged saddles, in 16,750 force calls, of which the last 7,870 gained little or nothing.", "barrier_eV": {"r²SCAN+rVV10": 5.01, "PBEsol": 4.2, "HSE06": 5.29, "DD-PBE0": 4.87}, "r²SCAN": {"lowest_site": {"film's_bonds_changed": {"broken": {"As–As": 1, "As–Se": 3, "As–Ge": 1, "Ge–Se": 1}, "made": {"As–Se": 2, "As–As": 1, "Ge–Ge": 1}}, "neighbours_Å": "Se 2.56, Se 2.57, As 2.68, Se 2.73, As 2.73, Se 2.73, Se 2.74, As 2.75", "guest's_Bader_charge_e": 1.71, "cell's_moment_μB": 0, "lowest_empty_level": {"over_the_film's_valence_edge_eV": 0.81, "share_on_the_guest": 0.22}, "film's_strain_energy_eV": 3.73, "atoms_within_3.6_Å_of_the_guest_xyz": "Se -2.50 -0.05 0.55; Se 2.07 -1.25 0.84; As -0.82 -2.50 0.52; Se -0.09 0.57 2.66; As -1.19 0.39 -2.43; Se -0.46 -1.84 -1.97; Se 1.90 1.00 -1.71; As 0.81 2.61 -0.29"}, "highest_top": {"distance_from_the_lowest_site_Å": 8.4, "film's_bonds_changed_since_then": {"broken": {"As–Se": 6, "As–As": 1, "As–Ge": 1, "Ge–Ge": 1, "Ge–Se": 2}, "made": {"As–Se": 7, "As–As": 1, "As–Ge": 1, "Ge–Se": 2}}, "neighbours_Å": "Se 2.42, Se 2.48, Se 2.59, Ge 2.60, As 2.72, Se 3.08", "guest's_Bader_charge_e": 1.62, "cell's_moment_μB": 0, "film's_strain_energy_eV": 6.73, "atoms_within_3.6_Å_of_the_guest_xyz": "Se -1.97 1.41 -0.07; Se 2.02 1.44 -0.06; Se 1.19 -2.17 0.75; Ge 0.74 -0.40 -2.46; As -1.15 -2.04 1.38; Se -1.28 -1.79 -2.16; As 1.65 1.59 2.31; Ge -2.13 0.61 -2.41; As 1.45 -0.97 3.02; Se -1.41 0.54 3.17"}, "hops": [{"top_eV": 2.15, "top_is": "the highest point of a pull or a band, as no saddle converged", "neighbours_at_the_top_Å": "Se 2.47, Se 2.49, Se 2.57, As 2.66, As 2.66, As 3.03, Se 3.27", "next_site_eV": 1.09, "neighbours_there_Å": "Se 2.44, Se 2.50, As 2.58, Se 2.60, As 2.67, As 2.68", "guest_moves_Å": 1.7, "film's_largest_move_Å": 1.8, "lesser_sites_passed": 2}, {"top_eV": 2.69, "top_is": "the highest point of a pull or a band, as no saddle converged", "neighbours_at_the_top_Å": "Se 2.49, Se 2.59, As 2.61, As 2.63, Se 2.69, Se 2.90, Se 3.20", "next_site_eV": 1.45, "neighbours_there_Å": "Se 2.43, Se 2.45, As 2.60, As 2.60, Se 2.66, Se 2.90", "guest_moves_Å": 2.1, "film's_largest_move_Å": 1.0, "lesser_sites_passed": 1}, {"top_eV": 4.26, "top_is": "the highest point of a pull or a band, as no saddle converged", "neighbours_at_the_top_Å": "As 2.52, Se 2.53, Se 2.56, As 2.63, Ge 2.71, Se 2.74, Ge 2.94", "next_site_eV": 1.8, "neighbours_there_Å": "Se 2.49, Se 2.62, Ge 2.64, Ge 2.65, Se 2.66, As 2.71, As 2.73, Se 2.80", "guest_moves_Å": 3.4, "film's_largest_move_Å": 2.0, "lesser_sites_passed": 4}, {"top_eV": 3.5, "top_is": "the highest point of a pull or a band, as no saddle converged", "neighbours_at_the_top_Å": "Se 2.44, Ge 2.55, Ge 2.56, Se 2.57, Se 2.71, As 2.71, Se 3.01", "next_site_eV": 1.54, "neighbours_there_Å": "Se 2.53, Se 2.58, As 2.60, Se 2.71, As 2.72, Ge 2.73, Ge 2.74, Se 2.81", "guest_moves_Å": 0.8, "film's_largest_move_Å": 1.4}, {"top_is": "the highest point of a pull or a band, as no saddle converged", "neighbours_at_the_top_Å": "Se 2.42, Se 2.48, Se 2.59, Ge 2.60, As 2.72, Se 3.08", "next_site_eV": 3.01, "neighbours_there_Å": "Se 2.48, Se 2.65, Se 2.68, Se 2.70, As 2.73, As 2.75, Ge 2.75, Ge 2.95, As 3.23", "guest_moves_Å": 4.0, "film's_largest_move_Å": 2.6, "lesser_sites_passed": 2}, {"top_eV": 4.15, "neighbours_at_the_top_Å": "Se 2.51, Se 2.67, Se 2.71, As 2.72, Se 2.78, As 2.80, Ge 2.84, Ge 2.85, Se 3.42", "next_site_eV": 3.93, "neighbours_there_Å": "Se 2.46, Se 2.66, As 2.73, Se 2.75, Se 2.76, As 2.77, Ge 2.77, Ge 2.85", "guest_moves_Å": 1.0, "film's_largest_move_Å": 1.3, "lesser_sites_passed": 1}], "film's_bonds_changed_at_the_end": {"broken": {"As–As": 2, "As–Se": 6, "As–Ge": 1, "Ge–Ge": 1, "Ge–Se": 5, "Se–Se": 1}, "made": {"As–Ge": 3, "As–Se": 8, "As–As": 1, "Ge–Se": 3, "Se–Se": 1}}, "lasting_change_in_the_film_eV": 0.45}}}, "doubts": ["Some of these results are doubtful; see the notes after them."], "notes_on_the_results": {"doubts": ["The highest top in cell 1 is the highest point of a pull or a band, as no saddle converged, so it's rough.", "At the lowest site in cell 1, the guest binds to or undoes a flaw of the cell's own (Ge with 2 bonds, Se with 1 bonds, Se with 3 bonds), which may hold some of the charge, and may be rarer in a real film.", "At the highest top in cell 2, in r²SCAN, r²SCAN+rVV10 and PBEsol, a hole lies in the film, or in a new bond between its anions.", "The highest top in cell 2 is the highest point of a pull or a band, as no saddle converged, so it's rough.", "At the lowest site in cell 2, the guest binds to or undoes a flaw of the cell's own (Ge with 3 bonds, Se with 1 bonds, Se with 3 bonds), which may hold some of the charge, and may be rarer in a real film."]}, "run_times": ["further relaxations at one charge, in r²SCAN at the searches' cutoff, in our DFT code, 2 runs (101 atoms): 250 to 260 s each on one H100.", "a stretch of the search for hops, in r²SCAN at the searches' cutoff, in our DFT code, 4 runs (101 atoms): 521 to 2,565 s each on one H100.", "searches for saddles and their ends with a learned potential, and not DFT, 4 runs (101 atoms): 591 to 727 s each on one shared H100.", "single points in r²SCAN, with the search for lower states, in our DFT code, 8 runs (100 to 101 atoms): 528 to 4,572 s each on 8 vCPUs (AMD EPYC 9755).", "single points in r²SCAN, then r²SCAN+rVV10, then PBEsol, with the search for lower states, in our DFT code, 4 runs (101 atoms): 886 to 1,142 s each on 8 vCPUs (AMD EPYC 9755).", "single points in HSE06, then DD-PBE0, with the search for lower states, in our DFT code, 4 runs (101 atoms): 52 to 56 s each on one H100.", "relaxations of the film with the guest taken out, in r²SCAN at the searches' cutoff, in our DFT code, 2 runs (100 atoms): 1,377 to 1,442 s each on 4 vCPUs (AMD EPYC 9755).", "saddles from proposed paths, in r²SCAN at the searches' cutoff, in our DFT code (101 atoms): 448 s on one H100."]}